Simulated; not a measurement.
{"formula": "SiO2", "space_group": "Cc", "property": "relaxed structure and formation energy", "method": {"name": "r²SCAN", "program": "dft", "known_error": "On oxides and halides in our tests, it missed measured formation enthalpies by 0.07 eV per atom and volumes by 1% on average. Its competing phases and elements may have used any of our builds. Put on one zero, their energies agreed within 0.13 meV per atom in nine of ten, but about one magnetic run in fifty ended in another state."}, "notes": ["A learned potential took the relaxation's first steps, and DFT finished it. No distortion of lower symmetry was looked for, except any that an order of spins or orbitals brings, so the crystal may be unstable against one.", "The hull is built from a list of measured and predicted phases of these elements, in the same method. Most of those were relaxed by a learned potential and then loosely by DFT, which in a few left the potential's cell as it was.", "A label such as Si1 counts that element's sites, in the structure's order.", "The formation energy is relative to diamond Si and O₂ molecules.", "A real form can lie above another if it is made at high pressure or temperature. DFT can also misrank two forms, as r²SCAN puts rutile above anatase, and hcp Co above bcc.", "The gap in r²SCAN is typically 20 to 30% too narrow, by our tests."], "structure": {"cell": {"a": 18.546, "b": 5.013, "c": 23.824, "beta": 105.89}, "sites": [["Si", "4a", 0, 0.0393, 0], ["Si", "4a", 0.0224, 0.4466, 0.2408], ["Si", "4a", 0.0267, 0.0542, 0.8155], ["Si", "4a", 0.0955, 0.4615, 0.5345], ["Si", "4a", 0.1437, 0.4416, 0.6708], ["Si", "4a", 0.1815, 0.0621, 0.3987], ["Si", "4a", 0.2242, 0.4374, 0.9765], ["Si", "4a", 0.2432, 0.0587, 0.1988], ["Si", "4a", 0.2998, 0.0404, 0.8334], ["Si", "4a", 0.3724, 0.0477, 0.6404], ["Si", "4a", 0.38, 0.4524, 0.0666], ["Si", "4a", 0.3951, 0.4584, 0.3727], ["O", "4a", 0.0314, 0.141, 0.2627], ["O", "4a", 0.0312, 0.3386, -0.0017], ["O", "4a", 0.0351, 0.3594, 0.7967], ["O", "4a", 0.0709, 0.1607, 0.514], ["O", "4a", 0.084, 0.4943, 0.7068], ["O", "4a", 0.0926, 0.0101, 0.3739], ["O", "4a", 0.1037, 0.4986, 0.6029], ["O", "4a", 0.1751, 0.4761, 0.0224], ["O", "4a", 0.1711, 0.1354, 0.6801], ["O", "4a", 0.1957, 0.3652, 0.4215], ["O", "4a", 0.2167, 0.1345, 0.9529], ["O", "4a", 0.2153, 0.3647, 0.194], ["O", "4a", 0.2201, 0.0163, 0.3463], ["O", "4a", 0.2916, 0.0007, 0.7649], ["O", "4a", 0.2943, 0.0117, 0.155], ["O", "4a", 0.3108, 0.4981, 0.0093], ["O", "4a", 0.3245, 0.3426, 0.8523], ["O", "4a", 0.3637, 0.1575, 0.371], ["O", "4a", 0.3732, 0.3522, 0.6187], ["O", "4a", 0.3807, 0.1479, 0.0887], ["O", "4a", 0.4398, -0.0013, 0.1985], ["O", "4a", 0.4428, 0.469, 0.9379], ["O", "4a", 0.4469, 0.4888, 0.3287], ["O", "4a", 0.4573, 0.4875, 0.5503]], "relaxed_in": "r²SCAN", "before_relaxation": {"source": "a measured one from the Crystallography Open Database", "space_group": "Cc", "cell": {"a": 18.526, "b": 5.001, "c": 23.819, "beta": 105.84}, "sites": [["Si", "4a", 0, 0.0371, 0], ["Si", "4a", 0.0234, 0.4495, 0.2387], ["Si", "4a", 0.0282, 0.0505, 0.8136], ["Si", "4a", 0.0956, 0.4612, 0.5344], ["Si", "4a", 0.1454, 0.4479, 0.6704], ["Si", "4a", 0.1826, 0.059, 0.398], ["Si", "4a", 0.2236, 0.4399, 0.9755], ["Si", "4a", 0.2448, 0.0518, 0.1991], ["Si", "4a", 0.3025, 0.0394, 0.8334], ["Si", "4a", 0.3727, 0.0463, 0.6396], ["Si", "4a", 0.3786, 0.4528, 0.0654], ["Si", "4a", 0.3975, 0.4574, 0.3721], ["O", "4a", 0.0322, 0.151, 0.2622], ["O", "4a", 0.0323, 0.337, 0.0004], ["O", "4a", 0.0355, 0.352, 0.7933], ["O", "4a", 0.0711, 0.161, 0.5149], ["O", "4a", 0.0852, 0.498, 0.7057], ["O", "4a", 0.095, 0.007, 0.3717], ["O", "4a", 0.1065, 0.499, 0.6031], ["O", "4a", 0.1732, 0.481, 0.0209], ["O", "4a", 0.175, 0.146, 0.6823], ["O", "4a", 0.1969, 0.361, 0.4217], ["O", "4a", 0.2165, 0.137, 0.9515], ["O", "4a", 0.2158, 0.356, 0.1941], ["O", "4a", 0.2232, 0.016, 0.3476], ["O", "4a", 0.2925, 0.001, 0.7651], ["O", "4a", 0.2973, 0.005, 0.1572], ["O", "4a", 0.3095, 0.499, 0.0091], ["O", "4a", 0.3285, 0.341, 0.8525], ["O", "4a", 0.3658, 0.16, 0.3697], ["O", "4a", 0.3734, 0.348, 0.6174], ["O", "4a", 0.3784, 0.153, 0.0878], ["O", "4a", 0.4412, 0, 0.1962], ["O", "4a", 0.4437, 0.472, 0.9375], ["O", "4a", 0.4508, 0.488, 0.3294], ["O", "4a", 0.456, 0.492, 0.5494]]}}, "values": {"formation_energy_eV_per_atom": -3.014, "energy_above_hull_meV_per_atom": 7, "cohesive_energy_eV_per_atom": 6.46, "band_gap_eV": 6.36, "gap_is_direct": true, "least_direct_gap_eV": 6.36, "density_g_per_cm3": 2.25, "volume_Å3_per_atom": 14.79, "magnetic_order": "none", "dimensions_of_bonding": 3, "is_polar": true, "nearest_neighbours_Å": {"Si–O": 1.6}, "neighbours": {"Si1, Si2, Si3, Si4, Si5, Si6, Si7, Si8, Si9, Si10, Si11 and Si12": "4 O at 1.60 to 1.62 Å [SiO₄ tetrahedron]", "O1, O2, O3, O4, O6, O7, O8, O9, O10, O11, O12, O13, O14, O15, O16, O17, O18, O19, O20, O21, O22, O23 and O24": "2 Si at 1.61 to 1.62 Å (141 to 154° apart)", "O5": "2 Si at 1.60 Å (178° apart)"}, "shortest_distances_of_other_pairs_Å": {"Si–Si": 3.05}, "lowest_mixture_of_other_formulas": [{"formula": "Si6O13", "space_group": "C2/m", "share_of_atoms": 0.745, "formation_energy_eV_per_atom": -2.693, "structure_is_from": "the Materials Project"}, {"formula": "Si5O8", "space_group": "P1", "share_of_atoms": 0.255, "formation_energy_eV_per_atom": -2.453, "structure_is_from": "the Materials Project"}], "energy_above_that_mixture_meV_per_atom": -382}, "measured": ["Measured at 298 K: a = 18.526 Å, b = 5.001 Å, c = 23.819 Å and β = 105.84° (Hirose et al., Journal of Mineralogical and Petrological Sciences, 2005; COD 9013491). The relaxed volume is 0.3% larger. In the measured cell, the relaxed fractional coordinates put every atom within 0.09 Å of its measured place.", "Measured on SiO2 (phase not stated): band gap 9.0 eV (300 K).", "Measured on SiO2 (amorphous, fused silica): band gap 9.0 eV (298 K).", "Measured on SiO2 (phase not stated): cohesive energy 445.8 kcal/mol (atomization energy per formula unit).", "Measured on SiO2 (phase not stated): cohesive energy 1861.3 kJ/mol (atomization enthalpy from thermochemical formation enthalpies).", "Measured on SiO2 (quartz, P3121): cohesive energy 6.395 eV per atom (0 K).", "Measured on SiO2 (amorphous, silica glass): density 2.21 g/cm³.", "Measured on SiO2 (amorphous): density 2.27 g/cm³ (300 K).", "Measured on SiO2 (hexagonal quartz-like): density 2.65 g/cm³.", "Measured on SiO2 (phase not stated): formation enthalpy -910.7 kJ/mol, or -3.146 eV/atom (298 K).", "Measured on SiO2 (α-quartz, P3121): formation enthalpy -911 kJ/mol (298 K).", "Measured on SiO2 (α): formation enthalpy -910.7 kJ/mol (single crystal, 298.15 K, calorimetry).", "Measured on SiO2 (P42/mnm): optical gap 8.75 eV (single crystal, 290 K, optical absorption threshold).", "Measured: volume 14.74 Å³/atom (298 K, diffraction)."], "notes_on_the_results": {"notes": ["Through its 4 O, each Si shares corners with 4 Si (Si–O–Si 141 to 178°).", "The crystal lies 7 meV per atom above another structure of this formula, a measured one (COD 9005017) in space group P3_221. That structure has a formation energy of −3.021 eV per atom and 12.6 Å³ per atom, and is listed with 9 atoms in its primitive cell. On its own mesh of k-points, that structure's gap is 6.6 eV in r²SCAN.", "No moments survive from a start with parallel spins.", "The band gap is direct, at Γ."]}, "run_times": {"relaxation_and_ground_state": ["The learned potential PET-MAD, first guess at the structure, which DFT may not use (72 atoms): 37 s on 4 vCPUs (AMD EPYC).", "r²SCAN single point (72 atoms, 12 k-points, spin-polarised): 51 s on 16 vCPUs (Intel Xeon).", "r²SCAN single point (72 atoms, 48 k-points): 2.6 min on 4 vCPUs (Intel Xeon 6975P-C).", "r²SCAN relaxation (72 atoms, 12 k-points, 5 steps): 5 s on one H100 GPU.", "r²SCAN single point with band energies (72 atoms, 12 k-points, bands at 40 k-points): 68 s on 16 vCPUs (AMD EPYC).", "r²SCAN single point with band energies (72 atoms, 12 k-points, bands at 5 k-points): 47 s on 4 vCPUs (Intel Xeon 6975P-C).", "Together these used 48 vCPU-minutes and 5 s of an H100."]}}